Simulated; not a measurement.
{"material": "amorphous Si₅₅Al₄₅ oxynitride with 39% N", "family": "silicate glasses and oxynitrides", "design": {"base": "Si", "second": "Al", "second_percent": 45, "third": null, "third_percent": 0, "fourth": null, "fourth_percent": 0, "nitrogen": 39}, "nominal_atomic_percent": {"Al": 18.11, "N": 23.31, "O": 36.46, "Si": 22.13}, "method": "One cell of this glass, which learned potentials quenched from the melt and DFT then relaxed. One cell's values scatter about the glass's. Springs kept the hot anions from pairing. So fast a quench leaves more disorder than a real glass has, and the composition may really crystallise or unmix. VASP then calculated the cells in r²SCAN+rVV10 at one k-point, without spin. A cell counts as relaxed if no force is over 0.15 eV/Å. A learned potential proposes how the ions follow a strain or a field, and directions in which it slides are pinned. That can leave one cell's modulus a fifth too high. The moduli are Voigt's averages, an upper bound. Neighbours are counted within 1.32 times the cation's usual distance to its three nearest anions, and their means are over the cations. The mean bond length averages each kind of bond's median. The formation energy is from the elements' crystals and molecules, whose runs had their own cutoff and k-meshes, with no correction. The electrons' responses are plain r²SCAN's. The spectrum is of independent electrons on a finer mesh, with the empty bands raised by HSE06's shift. Tauc's line is fitted where α is 30,000 to 200,000 per cm, and no gap is given where it ends well below the cells' lowest transitions. The index is at 633 nm, from ε∞ in a finite field, with that spectrum's dispersion.", "check_against_measurements": {"summary": "Against measurements on dense films and bulk glasses of oxides and oxynitrides, this method's mean error, and its root-mean-square error in a change, were: density 1% low and 5% (45 cases); Young's modulus 18% low and 21% (29 cases); index 1% high and 3% (34 cases); dielectric constant κ 3% low and 37% (76 cases); Tauc gap 13% low and 23% (31 cases, and 1 with no value). Over amorphous materials of all sorts, they were 1% high and 2% for 50 bond lengths, and 1% high and 13% for 53 coordination numbers. No formation energy or thermal conductivity was compared.", "properties": {"density": {"bar": "met", "least_change_taken_as_resolved": "12%"}, "Young's modulus": {"bar": "missed, with an error in a change of 21% (23% among films), against a bar of 11% and 64% for predicting no change", "least_change_taken_as_resolved": "26%"}, "refractive index": {"bar": "missed, with an error in a change of 4.1% among films, against a bar of 3.5% and 19% for predicting no change", "least_change_taken_as_resolved": "7%"}, "dielectric constant κ": {"bar": "missed, with an error in a change of 37% (45% among films), against a bar of 15% and 90% for predicting no change", "least_change_taken_as_resolved": "45%"}, "Tauc gap": {"bar": "missed, with an error in a change of 23%, against a bar of 9% and 39% for predicting no change", "least_change_taken_as_resolved": "26%"}, "mean bond length": {"bar": "missed, with an error in a change of 2.7% among films, against a bar of 2% and 22% for predicting no change", "least_change_taken_as_resolved": "4%"}, "mean coordination number": {"bar": "missed, with an error in a change of 13% (15% among films), against a bar of 10% and 69% for predicting no change", "least_change_taken_as_resolved": "17%"}}}, "atoms_in_the_cell": {"Al": 18, "N": 24, "O": 37, "Si": 23}, "density_g_per_cm3": 2.786, "youngs_modulus_gpa": 140.815, "mean_coordination": 4.122, "mean_bond_length_angstrom": 1.75, "formation_energy_ev_per_atom": -2.221, "bulk_modulus_gpa": 94.517, "shear_modulus_gpa": 56.25, "failures": [], "structure_from_the_learned_potential": {"cubic_cell_side_angstrom": 10.731, "positions_angstrom": {"Al": [[1.309, 2.261, 9.086], [0.546, 2.919, 0.752], [4.634, 8.139, 8.186], [3.361, 5.086, 7.695], [1.438, 9.136, 5.807], [8.734, 0.241, 9.76], [3.698, 3.589, 10.373], [10.338, 8.694, 0.031], [2.424, 5.403, 2.215], [8.102, 6.693, 1.379], [9.036, 6.276, 4.216], [1.895, 7.812, 8.602], [4.229, 8.966, 4.695], [2.787, 1.149, 5.138], [5.455, 8.587, 1.452], [6.615, 4.959, 2.631], [5.913, 10.468, 6.715], [3.019, 9.381, 0.124]], "N": [[0.387, 2.9, 7.719], [3.267, 9.272, 8.83], [5.683, 9.132, 3.364], [5.77, 0.99, 2.75], [2.664, 7.734, 4.989], [3.844, 3.499, 8.532], [7.154, 3.272, 1.704], [6.328, 6.775, 2.138], [9.52, 10.507, 0.724], [4.066, 7.893, 0.488], [3.428, 6.645, 8.776], [0.976, 1.425, 1.81], [3.471, 10.547, 4.122], [4.267, 5.234, 6.091], [8.497, 5.324, 2.673], [8.677, 7.614, 7.375], [9.082, 9.093, 9.31], [7.198, 5.323, 7.963], [6.293, 7.75, 8.859], [3.768, 2.601, 5.724], [0.76, 8.479, 7.315], [5.469, 3.899, 3.624], [1.214, 9.627, 0.299], [3.589, 2.129, 2.651]], "O": [[6.061, 2.808, 7.132], [2.268, 10.682, 6.471], [7.892, 7.647, 4.198], [6.596, 0.178, 5.221], [1.365, 2.087, 4.311], [8.312, 5.44, 5.538], [8.146, 10.28, 3.084], [7.008, 9.238, 0.92], [3.344, 5.212, 0.632], [4.0, 10.306, 1.304], [5.104, 7.099, 4.545], [7.965, 6.247, 10.456], [0.087, 4.077, 5.384], [7.05, 10.061, 7.915], [4.533, 0.778, 7.499], [3.226, 5.179, 3.865], [7.359, 1.127, 10.489], [1.491, 3.888, 2.246], [10.715, 6.662, 4.312], [0.312, 7.466, 9.531], [6.938, 3.427, 9.578], [9.377, 0.797, 8.245], [5.076, 2.736, 0.597], [2.458, 1.027, 8.937], [8.501, 3.07, 7.343], [9.958, 5.404, 7.554], [5.433, 5.572, 10.157], [9.556, 2.852, 3.396], [1.756, 6.983, 2.447], [9.245, 8.094, 1.474], [4.822, 9.018, 6.491], [1.932, 3.288, 10.41], [9.917, 1.577, 5.722], [9.736, 3.654, 0.867], [1.721, 5.248, 7.189], [0.749, 9.141, 4.192], [0.154, 1.535, 10.244]], "Si": [[10.5, 2.662, 4.691], [4.106, 0.446, 2.686], [6.413, 7.6, 3.643], [4.482, 2.526, 7.312], [5.369, 2.612, 2.463], [0.409, 0.327, 0.699], [6.761, 6.18, 9.386], [4.289, 4.0, 4.878], [7.667, 8.633, 8.375], [6.763, 2.543, 0.162], [1.179, 7.611, 3.836], [4.064, 6.447, 10.425], [9.714, 2.008, 7.31], [8.835, 3.71, 2.181], [6.646, 10.587, 3.654], [1.943, 2.354, 2.729], [0.382, 4.429, 6.978], [3.069, 10.704, 7.962], [8.417, 9.621, 1.626], [7.164, 3.634, 7.992], [10.105, 8.14, 8.195], [8.504, 5.94, 7.036], [3.689, 6.37, 4.993]]}}, "structure_relaxed_by_dft": {"cubic_cell_side_angstrom": 10.708, "positions_angstrom": {"Al": [[1.296, 2.262, 9.061], [0.547, 2.924, 0.75], [4.629, 8.123, 8.17], [3.35, 5.077, 7.678], [1.412, 9.129, 5.796], [8.742, 0.248, 9.739], [3.687, 3.581, 10.351], [10.319, 8.673, 0.038], [2.415, 5.397, 2.211], [8.074, 6.689, 1.371], [9.009, 6.256, 4.204], [1.887, 7.792, 8.597], [4.226, 8.941, 4.693], [2.782, 1.14, 5.125], [5.414, 8.631, 1.452], [6.597, 4.953, 2.628], [5.891, 10.461, 6.712], [3.015, 9.356, 0.122]], "N": [[0.391, 2.888, 7.675], [3.259, 9.244, 8.817], [5.68, 9.123, 3.366], [5.775, 0.988, 2.751], [2.639, 7.711, 4.985], [3.832, 3.493, 8.512], [7.142, 3.258, 1.698], [6.301, 6.75, 2.134], [9.502, 10.486, 0.732], [4.052, 7.873, 0.502], [3.419, 6.63, 8.764], [0.989, 1.427, 1.796], [3.462, 10.515, 4.11], [4.264, 5.221, 6.079], [8.481, 5.315, 2.657], [8.644, 7.599, 7.36], [9.063, 9.074, 9.298], [7.169, 5.306, 7.934], [6.276, 7.73, 8.852], [3.766, 2.586, 5.708], [0.758, 8.459, 7.304], [5.469, 3.888, 3.617], [1.219, 9.603, 0.301], [3.596, 2.125, 2.646]], "O": [[6.052, 2.771, 7.129], [2.252, 10.664, 6.461], [7.865, 7.622, 4.192], [6.593, 0.19, 5.228], [1.365, 2.079, 4.302], [8.278, 5.41, 5.513], [8.15, 10.258, 3.099], [6.998, 9.215, 0.935], [3.339, 5.196, 0.639], [4.038, 10.266, 1.298], [5.072, 7.108, 4.543], [7.957, 6.229, 10.43], [0.073, 4.072, 5.35], [7.018, 10.051, 7.918], [4.512, 0.771, 7.49], [3.22, 5.167, 3.849], [7.349, 1.115, 10.457], [1.489, 3.882, 2.24], [10.685, 6.642, 4.31], [0.304, 7.442, 9.517], [6.945, 3.423, 9.559], [9.37, 0.771, 8.205], [5.065, 2.729, 0.586], [2.44, 1.022, 8.932], [8.489, 3.057, 7.311], [9.932, 5.399, 7.529], [5.422, 5.549, 10.141], [9.534, 2.836, 3.366], [1.742, 6.976, 2.436], [9.233, 8.073, 1.484], [4.806, 9.005, 6.489], [1.918, 3.297, 10.374], [9.887, 1.555, 5.686], [9.716, 3.662, 0.844], [1.722, 5.242, 7.143], [0.737, 9.131, 4.175], [0.135, 1.533, 10.214]], "Si": [[10.476, 2.648, 4.662], [4.112, 0.446, 2.686], [6.387, 7.58, 3.627], [4.466, 2.517, 7.297], [5.378, 2.609, 2.455], [0.415, 0.326, 0.696], [6.749, 6.159, 9.364], [4.29, 3.988, 4.87], [7.645, 8.622, 8.368], [6.753, 2.533, 0.158], [1.169, 7.595, 3.832], [4.059, 6.433, 10.41], [9.697, 1.991, 7.273], [8.817, 3.71, 2.16], [6.648, 10.57, 3.66], [1.95, 2.35, 2.719], [0.376, 4.424, 6.943], [3.049, 10.675, 7.955], [8.411, 9.602, 1.637], [7.155, 3.618, 7.971], [10.077, 8.115, 8.178], [8.472, 5.929, 7.009], [3.669, 6.353, 4.99]]}}, "run_times": ["melt and quench on the learned potential PET-MAD-S 1.6 (with VASP's single points, to correct its pressure), 6 runs (97 to 102 atoms): 5,670 to 10,166 s each on 4 vCPUs (AMD EPYC).", "r²SCAN+rVV10 relaxation in VASP, 6 runs (97 to 102 atoms): 201 to 399 s each on 16 vCPUs (AMD EPYC, Intel Xeon).", "r²SCAN response to a field in VASP, 4 runs (97 to 102 atoms): 552 to 905 s each on 16 vCPUs (AMD EPYC, Intel Xeon).", "r²SCAN+rVV10 force constants in VASP, 4 runs (97 to 102 atoms): 306 to 610 s each on 16 vCPUs (AMD EPYC, Intel Xeon).", "r²SCAN+rVV10 elastic constants in VASP, 6 runs (97 to 102 atoms): 449 to 1,187 s each on 16 vCPUs (AMD EPYC, Intel Xeon).", "HSE06 levels in VASP, 4 runs (97 to 102 atoms): 98 to 131 s each on 16 vCPUs (AMD EPYC).", "r²SCAN optical spectrum in VASP, 4 runs (97 to 102 atoms): 373 to 731 s each on 16 vCPUs (AMD EPYC)."]}